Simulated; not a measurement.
{"step": "PH* → H* + P*", "face": "RuAl(110)", "about": "Part of a network of reactions for the thermal atomic layer deposition of RuAl on itself. The slab was cut from the crystal at rev-vdW-DF2's lattice (a = 2.993 Å), and is 6.3 Å thick, with its lowest 50% of atoms held and Al and Ru outermost. In rev-vdW-DF2 its surface energy is 42% above that of the lowest face that was tried, (100), at chemical potentials midway between those of the film's equilibria with its two neighbouring solids. In rev-vdW-DF2's tests of this slab with Cl, CO and an adatom, a finer k-mesh than the energies' moved an energy of adsorption by up to 0.007 eV (0.4%), a wider cell (where the site was the same) by 0.01 eV (0.6%), and more held layers by 0.05 eV (2.7%), where the percentages are of those energies' mean size. The clean slab has no moment in rev-vdW-DF2, but r²SCAN+rVV10 has a magnetic state that is 1 meV an atom lower, which isn't used.", "method": "Plane-wave PAW DFT in our DFT code. rev-vdW-DF2 made the structures and vibrations, from starts that learned potentials proposed, and r²SCAN+rVV10, optB88-vdW and RPBE are single points on those structures. optB88-vdW is close kin to rev-vdW-DF2, so their agreement shows little, and RPBE has no dispersion, so it binds large fragments too weakly. A star marks what is adsorbed. Each fragment is alone in its cell on a clean face, where a film that grows is crowded and rough. Energies are electronic, with no zero-point energy unless they say so. The slab is Al32Ru32, with its lowest 32 atoms held, in a cell of 1.01 nm² by 22.5 Å, with a dipole correction. Its k-mesh is 2×2 shifted for structures and 3×3 for energies, which are extrapolated from a Gaussian smearing of 0.2 eV. Each energy had a search for lower electronic states. rev-vdW-DF2's also tested for a magnet, and the other methods have spin only where it found one. Wavenumbers are with the slab held still, so by the reduced mass the stretch of a bond to one of its atoms is too low, by up to about half where that atom is much the lighter. Reactants and products are each at their lowest found, and apart, from runs that aren't among those timed here. Atoms count as bonded within 1.22 times the sum of their covalent radii plus 0.1 Å, and hollows of different stacking aren't told apart.", "search": "The learned potential PET-MAD began 18 scans and 40 guesses with the bonds half made, and refined the lowest, which it also tried at 24 other places. Another learned potential climbed from 32 copies of the lowest tops. DFT tried 3 of the lowest paths, and a lower one may exist. Moves between sites and conformers are taken to be faster than the step. One calculator jumped between all these structures, which is the likely cause of any warning on its trajectory's energy.", "known_errors": ["Against 15 barriers of small molecules on Ru, Rh, Ir and NiAl, derived from measurements (three are those of functionals that match molecular beams, one of them RPBE), the mean absolute error was 0.41 eV (46% of the mean size) in rev-vdW-DF2, 0.50 (55%) in r²SCAN+rVV10, 0.35 (39%) in optB88-vdW and 0.16 (18%) in RPBE. On average rev-vdW-DF2 put the 7 from the gas 0.56 eV (77%) too low, the 5 splittings on the surface 0.29 eV (31%) too low and the 3 recombinations 0.28 eV (22%) too high. In rev-vdW-DF2, 29 differences between them of over 0.2 eV (0.87 on average) were 58% off, and 86% had the right sign. So rev-vdW-DF2 missed our pass mark (0.2 eV and 25%, with differences under 50% off and 85% right in sign). RPBE met it. Trends between faces are barely tested. No measured case had a halogen, a precursor or a large ligand, or was on Mo or a silicide.", "A random 162 steps were searched again on PET-MAD alone, about three times as hard and from another seed. In rev-vdW-DF2 its top was over 0.1 eV lower (about 14% of a typical barrier) in 24, and that much higher in 11. Only 10 of the lower ones were converged saddles that lead to the products, and those were at most 0.5 eV lower.", "As a test of the program alone, VASP made r²SCAN+rVV10 single points on the same structures for 1099 steps of smaller fragments without spin. Its barriers differed from our DFT code's by a mean 0.004 eV (0.6% of their mean size), and by at most 0.03."], "outcome": "The top is a saddle that was converged on DFT's forces, with a negative curvature along its mode. DFT relaxations from its two sides gave the structures before and after it. Those could stop at 0.05 eV/Å, so either may be a shelf and no true minimum.", "top_above_the_reactants_eV": {"rev-vdW-DF2": 0.31, "r²SCAN+rVV10": 0.3, "optB88-vdW": 0.32, "RPBE": 0.37, "range": "0.07 eV, 22% of their mean size (0.02 eV without RPBE)"}, "reaction_energy_eV": {"rev-vdW-DF2": -0.91, "r²SCAN+rVV10": -1.1, "optB88-vdW": -0.86, "RPBE": -0.86, "range": "0.24 eV, 26% of their mean size (0.24 eV without RPBE)", "signs": "agree"}, "rates": {"about": "By transition-state theory, at kT/h over the highest in free energy of the top and the two sides, with no tunnelling, diffusion or count of equivalent paths. Where two fragments meet, a constant is per site, and is to be multiplied by both coverages. The adsorbate's atoms vibrate harmonically on a rigid slab, with imaginary modes and those under 50 cm⁻¹ raised to that, which understates the entropy of what is loosely bound.", "°C": [200, 300, 400], "forward": {"rev-vdW-DF2_zero_point_change_to_the_top_eV": -0.07, "rev-vdW-DF2_prefactor_over_the_top_at_300_°C_per_s": "4.8e+12", "log10_rate_constant_per_s": {"rev-vdW-DF2": [10.1, 10.6, 10.9], "r²SCAN+rVV10": [10.1, 10.6, 10.9], "optB88-vdW": [9.9, 10.4, 10.8], "RPBE": [9.4, 10.0, 10.4], "range": [0.7, 0.6, 0.5], "range_without_RPBE": [0.2, 0.2, 0.1]}}, "backward": {"rev-vdW-DF2_zero_point_change_to_the_top_eV": -0.06, "rev-vdW-DF2_prefactor_over_the_top_at_300_°C_per_s": "9.3e+12", "log10_rate_constant_per_s": {"rev-vdW-DF2": [0.5, 2.7, 4.3], "r²SCAN+rVV10": [-1.4, 1.2, 3.0], "optB88-vdW": [0.9, 3.1, 4.6], "RPBE": [0.4, 2.6, 4.2], "range": [2.3, 1.9, 1.6], "range_without_RPBE": [2.3, 1.9, 1.6]}}}, "in_rev-vdW-DF2": {"apart": {"PH*": "P to 1 Al and 2 Ru", "H*": "H to 2 Ru", "P*": "P to 2 Al and 2 Ru"}, "along_the_path": {"before": {"eV_against_the_top_on_the_structures_mesh": -0.29, "parting_P1–H2_Å": 1.47, "bonded": "P to 1 Al and 2 Ru"}, "top": {"eV_against_the_top_on_the_structures_mesh": 0.0, "parting_P1–H2_Å": 2.03, "bonded": "P to 1 Al and 2 Ru; H to 1 Al"}, "after": {"eV_against_the_top_on_the_structures_mesh": -1.31, "parting_P1–H2_Å": 3.86, "bonded": "P to 2 Al and 2 Ru; H to 1 Al and 2 Ru"}}, "at_the_top": {"bonds_to_the_slab_Å": {"P1–Ru(s)": [2.26, 2.27], "P1–Al(s)": [2.43], "H2–Al(s)": [1.74]}, "bader_charge_e": -0.72, "bader_charges_e": {"P1": -0.27, "H2": -0.45}, "work_function_eV": {"clean": 4.91, "with_it": 5.03}, "d_band_centre_of_the_bonded_atoms_when_clean_eV": -0.83, "largest_move_of_a_slab_atom_Å": 0.12, "wavenumbers_cm-1": "828i 196 255 347 404 1340", "structure_Å": "P1 0.00 0.00 1.61; H2 -1.62 1.22 1.60; Al(s) -1.42 0.97 -0.11; Ru(s) -0.51 -1.56 0.05; Ru(s) 1.30 0.98 0.04"}}, "run_times": ["a search for a fragment's poses with the learned potential PET-MAD (66 atoms): 139 s on 16 vCPUs (Intel Xeon).", "a search for a step's saddles with the learned potential PET-MAD (66 atoms): 558 s on 16 vCPUs (AMD EPYC).", "rev-vdW-DF2 search for a saddle and its ends in our DFT code, with the learned potential PET-MAD choosing the steps (66 atoms): 771 s on 16 vCPUs (Intel Xeon).", "rev-vdW-DF2 relaxation of a slab in our DFT code (64 atoms): 22 s on 16 vCPUs (AMD EPYC).", "rev-vdW-DF2 single point on a slab in our DFT code, with a search for lower electronic states, 3 runs (64 to 66 atoms): 40 to 566 s each on 16 vCPUs (Intel Xeon).", "r²SCAN+rVV10 single point on a slab in our DFT code, with a search for lower electronic states, 2 runs (64 to 66 atoms): 60 to 125 s each on 16 vCPUs (AMD EPYC, Intel Xeon).", "optB88-vdW single point on a slab in our DFT code, with a search for lower electronic states, 2 runs (64 to 66 atoms): 27 to 61 s each on 16 vCPUs (AMD EPYC, Intel Xeon).", "RPBE single point on a slab in our DFT code, with a search for lower electronic states, 2 runs (64 to 66 atoms): 22 s each on 16 vCPUs (AMD EPYC, Intel Xeon).", "searches for saddles and their ends with a learned potential, and not DFT (66 atoms): 14 s on one shared H100.", "rev-vdW-DF2 force constants of an adsorbate by finite differences in our DFT code (66 atoms): 133 s on 16 vCPUs (Intel Xeon)."]}